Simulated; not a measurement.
{"formula": "V7Co", "space_group": "I4/mmm", "property": "plasma frequency and Fermi velocity", "method": {"name": "r²SCAN", "program": "The DFT code and BoltzTraP2 26.3.1", "known_error": "In our tests on 28 metals, its plasma frequencies missed the measured ones by 13% in the median and were mostly too high, most of all in the magnets Fe and FeSn, at 1.7 and 2.6 times the measured."}, "notes": ["BoltzTraP2 interpolated the bands from 525 irreducible k-points. The sums over the Fermi surface are at 300 K, without spin–orbit coupling. The plasma frequency is Drude's, unscreened. All electrons are taken to have one mean free path λ, which isn't calculated. Correlations that make electrons heavier are left out.", "These are the figures of the magnetic order that is given, and can change much with that order.", "The remaining notes are on the crystal's structure and ground state.", "r²SCAN puts the magnetic metals Cr, Fe and Co too low in energy beside many of their compounds, so one that has been made can seem unstable, most of all where that element is among its competing phases.", "r²SCAN can give a metal moments that are too large, or that the real one lacks, and can choose the wrong order."], "values": {"plasma_frequency_eV": 4.58, "rms_fermi_velocity_1e5_m_per_s": 3.38, "resistivity_times_mean_free_path_1e-16_ohm_m2": 8.88, "lowest_plasma_frequency_eV": 3.46, "highest_plasma_frequency_eV": 5.04, "resistivity_times_mean_free_path_along_best_axis_1e-16_ohm_m2": 7.35, "resistivity_times_mean_free_path_along_worst_axis_1e-16_ohm_m2": 15.2, "spin_polarisation_of_current_percent": -19}, "structure": {"cell": {"a": 4.159, "c": 11.807}, "sites": [["V", "2a", 0, 0, 0], ["V", "4e", 0, 0, 0.2459], ["V", "8g", 0, 0.5, 0.1237], ["Co", "2b", 0, 0, 0.5]], "relaxed_in": "r²SCAN", "starting_structure": "a calculated one from the Alexandria database"}, "ground_state": {"method": "r²SCAN", "program": "dft", "energy_above_hull_meV_per_atom": 12, "magnetic_order": "ferrimagnetic"}, "notes_on_the_results": {"notes": ["The plasma frequency is 5.04 eV in the ab plane and 3.46 along c, with a root mean square of 4.58.", "The resistivity times λ is 7.35 × 10⁻¹⁶ Ω m² in the ab plane and 15.2 along c, with a harmonic mean of 8.88.", "The mean plasma frequency is 2.92 eV for the majority spin and 3.53 eV for the minority spin, which add in squares. In these sums the two spins have 0.45 and 0.45 states per eV and atom, with root-mean-square velocities of 3.05 and 3.67 × 10⁵ m/s. With one relaxation time, the current's spin polarisation is 19%, in favour of the minority spin."]}, "run_times": {"this_property": ["r²SCAN single point with band energies, 5 runs (8 atoms, 864 k-points, spin-polarised): from 11 s (bands at 87 k-points) to 25 s (bands at 525 k-points) on 16 vCPUs (AMD EPYC), summing to 90 s.", "BoltzTraP2, band interpolation and Boltzmann transport, 3 runs (8 atoms, 17 bands): from 11 s (187 irreducible k-points) to 13 s (525 irreducible k-points) on 4 vCPUs (AMD EPYC), summing to 36 s.", "Together these used 26 vCPU-minutes."]}}